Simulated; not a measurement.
{"formula": "VRuIrZn", "space_group": "F-43m", "property": "Mössbauer parameters", "of": {"nucleus": "99Ru"}, "method": {"name": "r²SCAN", "program": "dft", "known_error": "In our tests its isomer shifts missed 11 measured ones by 0.06 mm/s on average, of a range of 1.9."}, "notes": ["The parameters are for atoms at rest. Velocities are for the γ ray of 89.4 keV.", "The isomer shift is against Ru metal, from the density at the nucleus by a straight line that is fitted to the measured shifts of 11 sites. Four of those are complex ions, which we calculated in salts of our own choice.", "The values leave out spin–orbit coupling."], "structure": {"cell": {"a": 5.979}, "sites": [["V", "4a", 0, 0, 0], ["Ru", "4c", 0.25, 0.25, 0.25], ["Ir", "4d", 0.75, 0.75, 0.75], ["Zn", "4b", 0.5, 0.5, 0.5]], "relaxed_in": "r²SCAN", "starting_structure": "a calculated one from the Alexandria database"}, "values": {"sites": {"Ru": {"isomer_shift_mm_per_s": -0.32, "quadrupole_coupling_mm_per_s": 0}}}, "ground_state": {"method": "r²SCAN", "program": "dft", "energy_above_hull_meV_per_atom": 0, "magnetic_order": "none"}, "notes_on_the_results": {"notes": ["By Löwdin's projections, Ru's d orbitals hold 7.56 electrons. These counts move charge from anions to cations, so they compare only between sites with like neighbours, and to about 0.03 electron."]}, "run_times": {"this_property": ["r²SCAN single point with electric field gradients, 2 runs (4 atoms): 19 s (19×19×19 k-mesh) and 39 s (27×27×27 k-mesh) on 4 vCPUs (AMD EPYC).", "r²SCAN single point (4 atoms, 16×16×16 k-mesh): 18 s on 4 vCPUs (AMD EPYC).", "Together these used 5.1 vCPU-minutes."]}}